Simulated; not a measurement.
{"subject": "Diffusion of one Pd adatom on bare GaN(10-10)", "series": ["Adatoms on bare GaN(10-10), in which the adatom changes", "Pd adatoms on bare faces of compounds and semiconductors, in which the substrate changes"], "substrate": "The cell has Ga₄₈N₄₈ and one adatom, in 10.85 × 10.35 Å at 118°, and is 24.6 Å high. The slab was cut from the bulk crystal, with 4 bilayers and a bare, relaxed back. The lowest 2 are held. Its lattice constants are r²SCAN+rVV10's. The clean slab was relaxed in each semilocal method, also from one random shake, which found nothing lower by over 0.02 eV.", "method": {"r²SCAN+rVV10": "Plane-wave PAW in the DFT code, with a cutoff of 510 eV (the middle of a smooth one), 2 × 2 k-points centred on Γ, Gaussian smearing of 0.01 eV extrapolated to zero, and a dipole correction. Spin is collinear, with a free moment. Each site and saddle is converged to 0.03 eV/Å on DFT's own forces, and each saddle's DFT curvature along its path is negative or nearly zero, unless a doubt says otherwise. Forces had an SCF tolerance of 1e-6 eV an atom, which is looser than the default. Each energy had the default, and the program's search for lower electronic states.", "rev-vdW-DF2": "Converged in the same way in the same cell, with a cutoff of 510 eV. Its points began at r²SCAN+rVV10's, and it had no search of its own for other sites or paths.", "PBEsol": "Converged in the same way in the same cell, with a cutoff of 510 eV. Its points began at r²SCAN+rVV10's, and it had no search of its own for other sites or paths.", "HSE06+D3(BJ)": "Single points on r²SCAN+rVV10's structures, at 510 eV, with the search for lower electronic states. D3 has its published weights, under which its coefficients can jump along a path, so the barriers are HSE06's without it. Only each route's highest saddle was repeated.", "search": "The learned potential PET-MAD-S v1.6.0, corrected to this case's 23 r²SCAN+rVV10 points, proposed the structures. From 18 unlike places it found 3 sites and traced 5 paths between sites. Exchange with the surface's atoms isn't covered. Every energy here is DFT's, but which sites a saddle joins, and the stability of each point in other directions, rest on that corrected potential. Routes that stop at a minimum beneath the surface weren't sought.", "left_out": "The energies have no zero-point or thermal part, and no spin–orbit coupling. The cell is neutral, and the surface has no defects but those named."}, "known_errors": ["Against 87 measured barriers on flat faces, mostly of metals, r²SCAN+rVV10's median error is 26% (0.08 eV), more often too high than too low, which misses our mark of 20%. Between cases that share an adatom or a substrate and differ by over 0.1 eV, it has the right order in 169 of 186 pairs, with a mean error of 47% of the mean difference. The measurements have errors too, and those of different laboratories sometimes differ severalfold. Only 9 of them aren't on metals (Ge(001), Si(001), TiO2(110), graphene), and there the median error is 31% (0.09 eV), or 26% in PBEsol.", "Against 26 measured adsorption energies of metal atoms, nearly all on metals, r²SCAN+rVV10's median error is 26% (0.53 eV; always guessing the measured median gives 15%), and it binds too strongly in 21. That misses our mark of 10%.", "A harder search from other starts, begun on another potential, was made for 19 random cases of this sort (4 slower ones, on the less symmetric faces above all, had not ended, and may do worse). It changed 1 of 18 barriers by over 0.03 eV (+0.12 eV), and 3 more had a value in only one of the searches. Rearranged structures are only met by chance, and it met one over 0.1 eV below the usual search's lowest in 4 of those cases. In one its lowest site was 0.1 eV (3%) lower.", "Thicker or wider slabs of this sort weren't tried with an adatom."], "meanings": "An adsorption energy is from the clean slab and the free atom, and is negative where the atom binds. A barrier for hopping is the highest saddle on the lowest route that was found from the adatom's lowest site to a copy of it, less that site's energy. A structure counts as rearranged, and not as a site, if an atom of the slab has left its place, or if the adatom lies over 2 Å below where it would touch the slab from above (by covalent radii).", "energies_eV": {"barrier for hopping, in the easiest direction": {"r²SCAN+rVV10": 0.458, "rev-vdW-DF2": 0.477, "PBEsol": 0.447, "HSE06": 0.515}, "barrier for hopping, in any other direction": {"r²SCAN+rVV10": 0.693, "rev-vdW-DF2": 0.732, "PBEsol": 0.734, "HSE06": 0.702}, "adsorption energy": {"r²SCAN+rVV10": -2.952, "rev-vdW-DF2": -2.71, "PBEsol": -2.878, "HSE06+D3(BJ)": -2.517}}, "agreement_between_methods": ["The barrier for hopping spans 0.068 eV among these 4 methods, or 14% of their mean size.", "The adsorption energy spans 0.435 eV among these 4 methods, or 16% of their mean size.", "They agree on the sign of each energy that more than one of them gives."], "rates_per_second": {"about": "At 25, 100, 250 and 400 °C, for crossing one copy of that saddle from the site that its barrier counts from, by transition-state theory with no tunnelling or recrossing. Every method takes r²SCAN+rVV10's prefactors, which treat the adatom alone, on a held slab, as a quantum harmonic oscillator. The prefactors haven't been checked against measurements, and an error of 0.1 eV in a barrier changes a rate 49-fold at 25 °C and 5.6-fold at 400 °C.", "hopping, in the easiest direction": {"prefactor": "2.1e12, 2.1e12, 2.1e12, 2.1e12 (from vibrations of 1.4, 3.4 and 5.0 THz at the site, and 2.9 and 4.0 THz across the saddle)", "r²SCAN+rVV10": "3.8e4, 1.4e6, 8.1e7, 7.8e8", "rev-vdW-DF2": "1.8e4, 7.6e5, 5.3e7, 5.6e8", "PBEsol": "5.9e4, 1.9e6, 1.0e8, 9.4e8", "HSE06": "4.2e3, 2.3e5, 2.3e7, 2.9e8", "fastest_over_slowest": "14, 8.3, 4.5, 3.2"}, "hopping, in any other direction": {"prefactor": "2.1e12, 2.1e12, 2.1e12, 2.1e12 (from vibrations of 1.4, 3.4 and 5.0 THz at the site, and 2.8 and 4.1 THz across the saddle)", "r²SCAN+rVV10": "4.1e0, 9.3e2, 4.4e5, 1.4e7", "rev-vdW-DF2": "9.0e-1, 2.8e2, 1.9e5, 7.0e6", "PBEsol": "8.3e-1, 2.6e2, 1.8e5, 6.7e6", "HSE06": "2.9e0, 7.0e2, 3.6e5, 1.2e7", "fastest_over_slowest": "4.9, 3.6, 2.5, 2"}}, "routes_in_r²SCAN+rVV10": {"barrier for hopping, in the easiest direction": "The route runs along [1-210]. On the corrected potential the route has 2 moves, of 1.8 and 1.8 Å, and advances by (-2.8, -1.5) Å.", "barrier for hopping, in any other direction": "The route runs across [1-210]. On the corrected potential the route has 2 moves, of 1.9 and 3.3 Å, and advances by (2.5, -4.5) Å."}, "sites_and_saddles_in_r²SCAN+rVV10": {"lowest site": {"nearest_neighbours_A": "1 N at 2.06, 1 Ga at 2.48", "height_over_the_clean_slab's_outermost_atom_A": 1.62, "most_displaced_atom_of_the_slab": "Ga, by 0.30 Å", "adatom's_Bader_charge_e": 0.01, "adatom's_Hirshfeld_moment_muB": 0.0, "highest_filled_and_lowest_empty_level_at_the_sampled_k_points_from_the_vacuum_eV": {"r²SCAN+rVV10": [-5.08, -3.68], "HSE06+D3(BJ)": [-5.49, -3.22]}, "atoms_around_the_adatom_A": "Pd 0.00 0.00 0.00; N 0.61 -1.13 -1.61; Ga -0.90 1.65 -1.62; Ga 1.77 0.18 -2.46; Ga -1.11 -1.39 -2.46; N 0.82 1.85 -2.55; N -2.00 0.31 -2.55; Ga 1.50 -2.76 -1.82; N -2.15 -2.71 -1.61; N 3.44 0.32 -1.61; N -1.78 3.29 -1.61"}, "saddle of the hop in the easiest direction": {"energy_over_the_lowest_site_eV": 0.458, "nearest_neighbours_A": "1 Ga at 2.42, 1 N at 2.46, 1 N at 2.51, 1 Ga at 2.62", "height_over_the_clean_slab's_outermost_atom_A": 1.38, "most_displaced_atom_of_the_slab": "Ga, by 0.19 Å", "adatom's_Bader_charge_e": 0.03, "adatom's_Hirshfeld_moment_muB": 0.0, "highest_filled_and_lowest_empty_level_at_the_sampled_k_points_from_the_vacuum_eV": {"r²SCAN+rVV10": [-5.07, -3.98], "HSE06+D3(BJ)": [-5.66, -3.54]}, "adatom's_rough_share_of_the_motion_along_the_path": 0.87, "atoms_around_the_adatom_A": "Pd 0.00 0.00 0.00; Ga -1.76 0.81 -1.45; N -0.17 -2.06 -1.35; N 0.00 0.89 -2.35; Ga 0.96 -0.81 -2.30; Ga 0.99 2.31 -1.54; N 2.60 -0.60 -1.38; N -2.80 -0.61 -2.26; Ga -1.88 -2.31 -2.17; N -2.64 2.42 -1.38; Ga 0.68 -3.67 -1.60; N 0.15 3.92 -1.38"}, "saddle of the hop in another direction": {"energy_over_the_lowest_site_eV": 0.693, "nearest_neighbours_A": "2 Ga at 2.45", "height_over_the_clean_slab's_outermost_atom_A": 1.69, "most_displaced_atom_of_the_slab": "Ga, by 0.10 Å", "adatom's_Bader_charge_e": 0.0, "adatom's_Hirshfeld_moment_muB": 0.0, "highest_filled_and_lowest_empty_level_at_the_sampled_k_points_from_the_vacuum_eV": {"r²SCAN+rVV10": [-5.42, -3.95], "HSE06+D3(BJ)": [-5.8, -3.51]}, "adatom's_rough_share_of_the_motion_along_the_path": 0.95, "atoms_around_the_adatom_A": "Pd 0.00 0.00 0.00; Ga -1.50 -0.56 -1.85; Ga 1.28 0.96 -1.85; N 0.27 -0.49 -2.63; N -2.37 1.05 -1.70; N 0.41 2.56 -1.70; Ga 1.19 -2.19 -2.50; Ga -1.28 2.35 -2.50; N 0.09 -3.49 -1.68; N 2.87 -1.97 -1.68; N -2.53 -1.99 -2.56; N 3.05 1.04 -2.56"}, "other site 1": {"energy_over_the_lowest_site_eV": 0.342, "nearest_neighbours_A": "1 N at 2.26, 2 Ga at 2.48, 1 Ga at 2.60", "height_over_the_clean_slab's_outermost_atom_A": 1.26, "most_displaced_atom_of_the_slab": "Ga, by 0.16 Å", "adatom's_Bader_charge_e": 0.04, "adatom's_Hirshfeld_moment_muB": 0.0, "highest_filled_and_lowest_empty_level_at_the_sampled_k_points_from_the_vacuum_eV": {"r²SCAN+rVV10": [-5.37, -3.88]}, "atoms_around_the_adatom_A": "Pd 0.00 0.00 0.00; N -0.25 0.47 -2.20; Ga -2.03 0.44 -1.35; Ga 0.74 1.94 -1.35; Ga 0.68 -1.26 -2.18; N -0.42 -2.50 -1.25; N 2.33 -1.01 -1.25; N -2.91 2.04 -1.27; N -0.12 3.55 -1.27; N -3.06 -1.01 -2.12; N 2.51 2.02 -2.12; Ga -2.14 -2.72 -2.04; Ga 3.44 0.31 -2.04"}}, "clean_surface": {"band_edges_on_a_Γ_centred_2x2_mesh_from_the_vacuum_eV": {"r²SCAN+rVV10": [-5.87, -3.9], "HSE06+D3(BJ)": [-6.27, -3.46]}, "the_same_at_the_k_points_of_the_adatom's_runs,_which_can_miss_the_edges": {"r²SCAN+rVV10": [-5.87, -3.91], "HSE06+D3(BJ)": [-6.27, -3.46]}}, "free_atom": {"moment_muB": {"r²SCAN+rVV10": 0.0, "rev-vdW-DF2": 0.0, "PBEsol": 0.0, "HSE06+D3(BJ)": 0.0}}, "run_times": ["r²SCAN+rVV10 relaxation of a clean slab (96 atoms): 100 s on 16 vCPUs (AMD EPYC).", "search for sites and paths on the learned potential PET-MAD-S v1.6.0 (97 atoms): 186 s on 8 vCPUs (AMD EPYC).", "r²SCAN+rVV10 single points that steer the search in the DFT code, 7 runs (97 atoms): 185 to 459 s each on 16 vCPUs (AMD EPYC, Intel Xeon).", "search for sites and paths on the learned potential PET-MAD-S v1.6.0, corrected to the DFT points so far, 3 runs (97 atoms): 193 to 476 s each on 8 vCPUs (AMD EPYC, Intel Xeon).", "r²SCAN+rVV10 points that settle a minimum, and its search for lower states, in the DFT code, 2 runs (97 atoms): 345 to 432 s each on 16 vCPUs (AMD EPYC, Intel Xeon).", "r²SCAN+rVV10 points that settle a saddle, and its search for lower states, in the DFT code, 2 runs (97 atoms): 280 to 450 s each on 16 vCPUs (AMD EPYC, Intel Xeon).", "r²SCAN+rVV10 single point of a clean slab, with the search for lower states, in the DFT code (96 atoms): 75 s on 16 vCPUs (AMD EPYC).", "r²SCAN+rVV10 states of a free atom in the DFT code (1 atoms): 108 s on 8 vCPUs (AMD EPYC).", "r²SCAN+rVV10 single point of a clean slab, for its band edges, in the DFT code (96 atoms): 11 s on one H200.", "r²SCAN+rVV10 single points for the adatom's vibrations in the DFT code, 3 runs (97 atoms): 194 to 266 s each on 16 vCPUs (AMD EPYC, AMD EPYC 9755, Intel Xeon).", "rev-vdW-DF2 relaxation of a clean slab, 2 runs (96 atoms): 28 to 140 s each on 16 vCPUs (AMD EPYC).", "rev-vdW-DF2 single point of a clean slab, with the search for lower states, in the DFT code (96 atoms): 91 s on 16 vCPUs (AMD EPYC).", "rev-vdW-DF2 states of a free atom in the DFT code (1 atoms): 38 s on 8 vCPUs (AMD EPYC).", "rev-vdW-DF2 points that settle a minimum, and its search for lower states, in the DFT code (97 atoms): 179 s on 16 vCPUs (AMD EPYC).", "rev-vdW-DF2 points that settle a saddle, and its search for lower states, in the DFT code, 2 runs (97 atoms): 388 to 401 s each on 16 vCPUs (AMD EPYC, Intel Xeon).", "PBEsol relaxation of a clean slab, 2 runs (96 atoms): 22 to 100 s each on 16 vCPUs (AMD EPYC).", "PBEsol single point of a clean slab, with the search for lower states, in the DFT code (96 atoms): 62 s on 16 vCPUs (AMD EPYC).", "PBEsol states of a free atom in the DFT code (1 atoms): 21 s on 8 vCPUs (AMD EPYC).", "PBEsol points that settle a minimum, and its search for lower states, in the DFT code (97 atoms): 167 s on 16 vCPUs (AMD EPYC).", "PBEsol points that settle a saddle, and its search for lower states, in the DFT code, 2 runs (97 atoms): 268 to 274 s each on 16 vCPUs (AMD EPYC, Intel Xeon).", "HSE06+D3(BJ) single point of a clean slab, with the search for lower states, in the DFT code (96 atoms): 38 s on one H200.", "HSE06+D3(BJ) states of a free atom in the DFT code (1 atoms): 50 s on 8 vCPUs (Intel Xeon).", "HSE06+D3(BJ) single point of a clean slab, for its band edges, in the DFT code (96 atoms): 11 s on one H200.", "HSE06+D3(BJ) single points, with the search for lower states, in the DFT code (97 atoms): 94 s on one H100."]}